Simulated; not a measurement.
{"formula": "La2ZnIrO6", "space_group": "P2_1/c", "property": "surface energy and band edges", "of": {"face": "(1 1 -3)", "termination": "O, with 3 O at 0.11 Å beneath it as cut"}, "method": {"name": "r²SCAN on a slab, with HSE06 for the band edges that are marked so", "program": "dft", "known_error": "Magnets with a gap are untested, and on ten faces of other crystals ionisation energies were on average 0.8 eV too low in r²SCAN and 0.4 eV off in HSE06, and up to 1.7 and 1.1 too low."}, "notes": ["Those differ slightly, which adds to the error of any difference between the runs, and can by itself fail a check.", "The slab was started in the crystal's magnetic order, and no other was tried at the face.", "The moments are sizes, for each element's outermost atoms, however deep those lie. Each is within a sphere whose radius is about 0.4 of its atom's shortest bond, so a change in that bond at the face changes the value by that alone.", "The cut breaks 13.3 La–O (2.44 to 2.78 Å), 4.4 Ir–O (2.00 Å) and 4.4 Zn–O (2.07 to 2.12 Å) bonds per nm², for the two new faces together.", "The slab's atoms weren't shaken in DFT, so any distortion that orders the orbitals at the face may have been missed. In our tests with a U on six faces whose ions have a choice of orbitals, shaking lowered two surface energies, by 12 and 23%.", "The slab is bare and stoichiometric. A learned potential (PET-OMat) chose its cut and starting positions, from which r²SCAN relaxed it, with its middle held. A reconstruction may have been missed.", "The values leave out spin–orbit coupling.", "The remaining notes are on the crystal's structure and ground state.", "The magnetic orders were compared without spin–orbit coupling, which is strong on Ir, and can change which is lowest.", "r²SCAN can choose the wrong magnetic order, or give one to a crystal that really has none."], "caution": "The crystal's structure or ground state is in some doubt; see the notes after the results.", "structure": {"cell": {"a": 5.59, "b": 5.723, "c": 9.631, "beta": 125.12}, "sites": [["La", "4e", 0.2348, 0.0523, 0.7487], ["Zn", "2a", 0, 0, 0], ["Ir", "2d", 0.5, 0, 0.5], ["O", "4e", 0.1552, 0.2052, 0.4516], ["O", "4e", 0.2588, 0.7132, 0.4543], ["O", "4e", 0.3427, 0.0193, 0.2542]], "relaxed_in": "r²SCAN", "starting_structure": "a calculated one from the Materials Project", "slab": {"atoms": 120, "thickness_A": 16.8, "surface_cell": {"a": 8.0, "b": 11.25, "gamma": 89.2}}}, "values": {"surface_energy_J_per_m2": 1.3, "ionisation_energy_eV": 4.75, "electron_affinity_eV": 4.58, "ionisation_energy_hse06_eV": 5.53, "electron_affinity_hse06_eV": 4.1, "gap_at_face_eV": 0.17, "tensile_surface_stress_averaged_over_directions_N_per_m": 1.9, "outer_atoms_move_out_from_slab_middle_A": {"O": -0.34}, "moment_within_spheres_of_topmost_atoms_μB": {"Ir": 0.42}, "their_moment_within_spheres_in_the_crystal_μB": {"Ir": 0.46}}, "ground_state": {"method": "r²SCAN", "program": "dft", "energy_above_hull_meV_per_atom": 12, "magnetic_order": "ferromagnetic", "kind_of_order_is_decided_in_this_method": false}, "notes_on_the_results": {"notes": ["Another cut of this face gives 1.27 J/m².", "The remaining notes are on the crystal's structure and ground state.", "The magnetic order is undecided, since the lowest states are too close to rank with confidence.", "The gap depends on the order: in r²SCAN and on the same k-points, another state, with opposed spins and no net moment, has a gap that is 0.16 eV wider.", "Without a U, the gap in r²SCAN of a compound with moments on an open d shell can be several times too narrow."]}, "run_times": {"this_property": ["The learned potential PET-OMat, first guess at the structure, which DFT may not use (20 atoms): 10 s on 4 vCPUs (Intel Xeon).", "The learned potential PET-OMat, screening and relaxations of candidate slabs, 4 runs (at most 96 atoms): from 90 s (1 face) to 6.7 min (14 faces) on 16 vCPUs, summing to 12 min.", "r²SCAN relaxation in a fixed cell, 10 runs (spin-polarised, cell with vacuum): from 1.9 min (40 atoms, 12 k-points, 7 steps) to 4.0 min (120 atoms, 6 k-points, 7 steps) on 16 vCPUs (AMD EPYC), summing to 28 min.", "r²SCAN single point, 20 runs (spin-polarised): from 21 s (20 atoms, 150 k-points) to 4.8 min (60 atoms, 24 k-points, cell with vacuum) on 16 vCPUs (AMD EPYC), summing to 40 min.", "r²SCAN single point with band energies, 6 runs (spin-polarised): from 14 s (20 atoms, 72 k-points, bands at 1 k-point) to 9.2 min (120 atoms, 12 k-points, bands at 17 k-points, cell with vacuum) on 16 vCPUs (AMD EPYC), summing to 34 min.", "r²SCAN single point with band energies (20 atoms, 36 k-points, bands at 1 k-point, spin-polarised): 20 s on 4 vCPUs (AMD EPYC).", "HSE06 single point with band energies (20 atoms, 36 k-points, bands at 4 k-points, spin-polarised): 90 s on 16 vCPUs (AMD EPYC).", "HSE06 single point, 2 runs (80 atoms, 4 k-points, spin-polarised, cell with vacuum): 2.9 to 3.7 h each on 32 vCPUs (AMD EPYC).", "HSE06 single point, 3 runs (40 atoms, 9 k-points, spin-polarised, cell with vacuum): 49 to 83 min each on 16 vCPUs (AMD EPYC), summing to 3.5 h.", "r²SCAN single point (60 atoms, 100 k-points, spin-polarised, cell with vacuum): 1.8 h on 16 vCPUs (AMD EPYC).", "Together these used 326 vCPU-hours.", "These runs were for 5 cuts of its faces together."]}}